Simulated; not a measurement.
{"formula": "NaSrScCl6", "space_group": "P-31c", "property": "electric field gradients and quadrupole couplings", "method": {"name": "r²SCAN+rVV10", "program": "dft", "known_error": "In our tests on 74 crystals, 83 quadrupole couplings of various elements lay typically 10% from the measured ones, and within 25% four times in five, though small ones can be far off."}, "notes": ["The gradients are for atoms at rest. Vzz is the tensor's principal value of largest size. A coupling is the size of eQVzz/h, for the isotope's tabulated quadrupole moment Q (Stone, IAEA, INDC(NDS)-0833, 2021).", "The remaining notes are on the crystal's structure and ground state.", "The gap of a halide in r²SCAN+rVV10 is typically 25 to 35% too narrow, by our tests."], "caution": "Some of these results are doubtful; see the notes after them.", "structure": {"cell": {"a": 6.937, "c": 11.582}, "sites": [["Na", "2b", 0, 0, 0], ["Sr", "2c", "1/3", "2/3", 0.25], ["Sc", "2d", "2/3", "1/3", 0.25], ["Cl", "12i", 0.0425, 0.3685, 0.6264]], "relaxed_in": "r²SCAN+rVV10", "starting_structure": "a calculated one from the Alexandria database"}, "values": {"sites": {"Na": {"Vzz_1e21_V_per_m2": 0.163, "asymmetry": 0.0, "isotope": "23Na", "quadrupole_coupling_size_MHz": 0.41, "highest_NQR_line_MHz": 0.205}, "Sr": {"Vzz_1e21_V_per_m2": 3.53, "asymmetry": 0.0, "isotope": "87Sr", "quadrupole_coupling_size_MHz": 26.0, "highest_NQR_line_MHz": 4.34}, "Sc": {"Vzz_1e21_V_per_m2": 0.061, "asymmetry": 0.0, "isotope": "45Sc", "quadrupole_coupling_size_MHz": 0.326, "highest_NQR_line_MHz": 0.07}, "Cl": {"Vzz_1e21_V_per_m2": 5.25, "asymmetry": 0.98, "isotope": "35Cl", "quadrupole_coupling_size_MHz": 10.4, "highest_NQR_line_MHz": 5.95}}}, "ground_state": {"method": "r²SCAN+rVV10", "program": "dft", "energy_above_hull_meV_per_atom": 32, "magnetic_order": "none"}, "notes_on_the_results": {"notes": ["By Löwdin's projections, Cl's p orbital along the axis of Vzz holds 1.79 electrons, and the two across it 1.87 each on average. These counts move charge from anions to cations, so they compare only between sites with like neighbours, and to about 0.03 electron. In our tests an imbalance of under 0.2 electron followed the gradient poorly.", "Where the asymmetry is near 1, Vzz's sign and axis say little."]}, "run_times": {"this_property": ["r²SCAN+rVV10 single point with electric field gradients (18 atoms, 81 k-points): 19 s on 4 vCPUs (Intel Xeon).", "r²SCAN+rVV10 single point (18 atoms, 81 k-points): 22 s on 4 vCPUs (Intel Xeon).", "Together these used 2.7 vCPU-minutes."]}}